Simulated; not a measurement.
{"step": "MoO2Cl* → MoOCl* + O*", "covered_by": "O*, 12 in the cell, or 8.9 a nm²", "face": "Mo₃Si(110)", "about": "Part of a network of reactions for the thermal atomic layer deposition of Mo3Si on itself. The slab was cut from the crystal at rev-vdW-DF2's lattice (a = 4.891 Å), and is 6.7 Å thick, with its lowest 44% of atoms held and Si outermost. In rev-vdW-DF2 it had the lowest surface energy of 15 endings of 5 low-index faces that aren't polar, each in its smallest cell, at chemical potentials midway between those of the film's equilibria with its two neighbouring solids. In rev-vdW-DF2's tests of this slab with Cl, CO and an adatom, a finer k-mesh than the energies' moved an energy of adsorption by up to 0.008 eV (0.5%), a wider cell (where the site was the same) by 0.005 eV (0.3%), and more held layers by 0.05 eV (3.1%), where the percentages are of those energies' mean size.", "method": "Plane-wave PAW DFT in our DFT code. rev-vdW-DF2 made the structures and vibrations, from starts that learned potentials proposed, and r²SCAN+rVV10, optB88-vdW and RPBE are single points on those structures. optB88-vdW is close kin to rev-vdW-DF2, so their agreement shows little. RPBE has no dispersion, so it binds large fragments too weakly, to the slab and to each other. A star marks what is adsorbed. Energies are electronic, with no zero-point energy unless they say so. PET-MAD ran with D3 dispersion. The slab is Mo48Si24, with its lowest 32 atoms held, in a cell of 1.35 nm² by 22.5 Å, with a dipole correction. Its k-mesh is 2×2 shifted for structures and 3×3 shifted for energies, which are extrapolated from a Gaussian smearing of 0.2 eV. Each energy had a search for lower electronic states. rev-vdW-DF2's also tested for a magnet, and the other methods have spin only where it found one. In a bond or a structure the slab's atoms are marked (s) and the layer's (l), and z is from the slab's highest atom under the layer alone. Atoms count as bonded within 1.22 times the sum of their covalent radii plus 0.1 Å, and hollows of different stacking aren't told apart. Wavenumbers are with the slab held still, so by the reduced mass the stretch of a bond to one of its atoms is too low, by up to about half where that atom is much the lighter. The layer is held still too, so the stretch of a heavy atom's bond to one of its light atoms can be several times too low. The layer's copies are spectators, and whatever the equation names is added to them. Every structure has that same count, which stay whole on the slab but are arranged anew, and its energy is taken against the layer alone, as its own search arranged it, which needn't be the lowest way. What is added can squeeze the spectators into the rest of a small cell, which can cost more than on a wide face at this coverage. Only a metal atom that is added, bare or in a complex, may bond to spectators, and not if one of its ligands is their like. Any other bond to one counts as another species, and so as another step. Whether such a layer would form, or last at a process's temperature, isn't tested here. Each reactant and product is at its lowest found, in a cell of its own with the whole layer.", "the_layer_alone_in_rev-vdW-DF2": {"copies_by_their_bonds": {"O to 2 Mo and 1 Si": 12}}, "search": "The learned potential PET-MAD began 18 scans and 40 guesses with the bonds half made, tried tops in 64 further arrangements of the spectators, and refined the lowest. A further search put DFT's top on the clean face among the spectators. Another search began from a low pose of MoO2Cl* that DFT had relaxed, and DFT also tried pulling that apart. DFT tried only the lowest few paths, and a lower one may exist. Moves between sites, of the spectators too, are taken to be faster than the step.", "known_errors": ["Against 15 barriers of small molecules on Ru, Rh, Ir and NiAl, derived from measurements (three are those of functionals that match molecular beams, one of them RPBE), the mean absolute error was 0.41 eV (46% of the mean size) in rev-vdW-DF2, 0.50 (55%) in r²SCAN+rVV10, 0.35 (39%) in optB88-vdW and 0.16 (18%) in RPBE. On average rev-vdW-DF2 put the 7 from the gas 0.56 eV (77%) too low, the 5 splittings on the surface 0.29 eV (31%) too low and the 3 recombinations 0.28 eV (22%) too high. In rev-vdW-DF2, 29 differences between them of over 0.2 eV (0.87 on average) were 58% off, and 86% had the right sign. So rev-vdW-DF2 missed our pass mark (0.2 eV and 25%, with differences under 50% off and 85% right in sign). RPBE met it. Trends between faces are barely tested. No measured case had a halogen, a precursor or a large ligand, or was on Mo or a silicide.", "In all 26 whole reactions that were checked against tabulated enthalpies (of metal halides, carbonyls and RuO₄), all four methods put the way from the gaseous precursor to the film too far uphill, by a mean 1.6 to 1.9 eV a molecule (47% to 57% of the mean size). Their spread doesn't show this error, and how it's shared among the steps is unknown.", "That check is of clean faces. Among spectators only two values were checked, water's binding among O on Ru and CO's barrier to burning among O on Rh (with 0.44 of a layer, against the measured 0.5), and the mean absolute error was 0.18 eV (20% of the mean size) in rev-vdW-DF2, 0.33 (37%) in r²SCAN+rVV10, 0.18 (21%) in optB88-vdW and 0.27 (30%) in RPBE. These are too few for a pass.", "A lower arrangement may exist. A fragment that is no step's reactant has seldom had such a start.", "Of 161 random states and tops on covered faces, a search twice as long from another seed found one lower by over 0.1 eV for 29 (18%), by 1.12 eV at most, and only a higher one for 25. It found one for 1 of the 2 that had none.", "In 14 random cases with no spin in the narrower cells, VASP's r²SCAN+rVV10 gave the saddles' heights over their two ends within 0.008 eV of this program's on average (1.0% of their mean size), and 0.04 eV at worst."], "outcome": "The top is a saddle that was converged on DFT's forces, with a negative curvature along its mode. DFT relaxations from its two sides gave the structures before and after it. Those could stop at 0.05 eV/Å, so either may be a shelf and no true minimum.", "top_above_the_reactants_eV": {"covered": {"rev-vdW-DF2": 0.6, "r²SCAN+rVV10": 0.58, "optB88-vdW": 0.64, "RPBE": 0.6, "range": "0.06 eV, 10% of their mean size (0.06 eV without RPBE)"}, "clean": {"rev-vdW-DF2": 0.81, "r²SCAN+rVV10": 0.85, "optB88-vdW": 0.8, "RPBE": 0.99}}, "top_above_the_products_eV": {"covered": {"rev-vdW-DF2": 0.58, "r²SCAN+rVV10": 0.55, "optB88-vdW": 0.63, "RPBE": 0.83, "range": "0.28 eV, 43% of their mean size (0.08 eV without RPBE)"}, "clean": {"rev-vdW-DF2": 0.69, "r²SCAN+rVV10": 0.7, "optB88-vdW": 0.68, "RPBE": 0.81}}, "reaction_energy_eV": {"covered": {"rev-vdW-DF2": 0.02, "r²SCAN+rVV10": 0.03, "optB88-vdW": 0.01, "RPBE": -0.23, "range": "0.26 eV, of values near zero (0.02 eV without RPBE)", "signs": "too near zero to tell"}, "clean": {"rev-vdW-DF2": 0.12, "r²SCAN+rVV10": 0.15, "optB88-vdW": 0.12, "RPBE": 0.18}}, "rise_of_the_top_from_the_clean_face_eV": {"r²SCAN+rVV10": -0.31, "optB88-vdW": -0.3, "RPBE": 0.03, "signs": "too near zero to tell"}, "rates": {"about": "By transition-state theory, at kT/h over the highest in free energy of the top and the two sides, with no tunnelling, diffusion or count of equivalent paths. Where two fragments meet, a constant is per site, and is to be multiplied by both coverages. The adsorbate's atoms vibrate harmonically on a rigid slab, with imaginary modes and those under 50 cm⁻¹ raised to that, which understates the entropy of what is loosely bound. They leave out the layer's own vibrations and the entropy of its arrangements.", "°C": [200, 300, 400], "forward": {"rev-vdW-DF2_zero_point_change_to_the_top_eV": -0.02, "rev-vdW-DF2_prefactor_over_the_top_at_300_°C_per_s": "4.9e+12", "log10_rate_constant_per_s": {"rev-vdW-DF2": [6.5, 7.6, 8.4], "r²SCAN+rVV10": [6.7, 7.8, 8.6], "optB88-vdW": [6.0, 7.2, 8.1], "RPBE": [6.5, 7.6, 8.4], "range": [0.7, 0.6, 0.5], "range_without_RPBE": [0.7, 0.6, 0.5]}}, "backward": {"rev-vdW-DF2_zero_point_change_to_the_top_eV": -0.02, "rev-vdW-DF2_prefactor_over_the_top_at_300_°C_per_s": "4.3e+12", "log10_rate_constant_per_s": {"rev-vdW-DF2": [6.7, 7.7, 8.5], "r²SCAN+rVV10": [7.0, 8.0, 8.7], "optB88-vdW": [6.1, 7.3, 8.1], "RPBE": [4.0, 5.5, 6.6], "range": [3.0, 2.5, 2.1], "range_without_RPBE": [0.9, 0.7, 0.6]}}}, "in_rev-vdW-DF2": {"apart": {"MoO2Cl*": "Mo to 3 Mo and 2 Si; O to 1 Mo and 1 Si; O to 1 Si", "MoOCl*": "Mo to 3 Mo and 3 Si; O to 1 Si", "O*": "O to 2 Si"}, "along_the_path": {"before": {"eV_against_the_top_on_the_structures_mesh": -0.31, "parting_Mo1–O3_Å": 2.04, "bonded": "Mo to 3 Mo and 3 Si; O to 1 Mo and 1 Si; O to 1 Si"}, "top": {"eV_against_the_top_on_the_structures_mesh": 0.0, "parting_Mo1–O3_Å": 2.57, "bonded": "Mo to 3 Mo and 3 Si; O to 1 Mo and 1 Si; O to 1 Si"}, "after": {"eV_against_the_top_on_the_structures_mesh": -0.19, "parting_Mo1–O3_Å": 3.19, "bonded": "Mo to 3 Mo and 3 Si; O to 2 Mo and 1 Si; O to 1 Si"}}, "at_the_top": {"bonds_to_the_slab_Å": {"Mo1–Si(s)": [2.4, 2.71, 2.86], "Mo1–Mo(s)": [2.7, 2.97, 3.0], "O3–Si(s)": [1.66], "O3–Mo(s)": [2.17], "O4–Si(s)": [1.7]}, "own_bonds_Å": {"Mo1–Cl2": 2.31, "Mo1–O4": 1.87}, "bader_charge_e": -2.03, "bader_charges_e": {"Mo1": 1.04, "Cl2": -0.47, "O3": -1.37, "O4": -1.23}, "work_function_eV": {"the_layer_alone": 5.59, "with_it": 5.83}, "wavenumbers_cm-1": "191i 73 98 123 149 192 242 361 388 542 642 669", "to_the_nearest_spectators_Å": ["O4–O(l) 2.64", "O3–O(l) 2.77", "O3–O(l) 3.24"], "structure_Å": "Mo1 0.00 0.00 1.03; Cl2 -0.96 1.52 2.48; O3 -2.42 -0.85 0.91; O4 1.34 -1.15 1.65; Mo(s) -0.73 1.21 -1.62; Mo(s) 1.27 -0.24 -1.64; Mo(s) -1.20 -1.75 -0.64; Si(s) 1.24 1.81 0.05; Si(s) -2.60 0.49 -0.06; Si(s) 1.60 -2.03 0.22; O(l) 1.36 -3.61 0.70; O(l) -1.47 -3.44 0.74; O(l) -4.11 -3.56 0.37"}}, "doubts": ["Some of these results are doubtful; see the notes after them."], "notes_on_the_results": {"doubts": ["MoO2Cl*, with the layer, moves an atom of the slab by about 1.14 Å, so it doesn't simply lie on the face as that was cut.", "MoOCl*, with the layer, moves an atom of the slab by about 0.89 Å, so it doesn't simply lie on the face as that was cut.", "O*, with the layer, moves an atom of the slab by about 1.06 Å, so it doesn't simply lie on the face as that was cut.", "The top, with the layer, moves an atom of the slab by about 1.07 Å, so it doesn't simply lie on the face as that was cut."]}, "run_times": ["a search for a fragment's layers with the learned potential PET-MAD (104 atoms): 3,660 s on 16 vCPUs (AMD EPYC).", "anneals by molecular dynamics, and relaxations with a learned potential, and not DFT (84 atoms): 90 s on one shared H100.", "relaxations with a learned potential, and not DFT (84 atoms): 1 s on one shared H100.", "rev-vdW-DF2 relaxation of a slab in our DFT code, 5 runs (84 atoms): 78 to 107 s each on 16 vCPUs (AMD EPYC).", "rev-vdW-DF2 single point on a slab in our DFT code, with a search for lower electronic states, 3 runs (84 to 88 atoms): 54 to 610 s each on 16 vCPUs (AMD EPYC, Intel Xeon).", "a search for a fragment's poses with the learned potential PET-MAD (76 atoms): 506 s on 16 vCPUs (AMD EPYC).", "a search for a step's saddles with the learned potential PET-MAD, 4 runs (76 to 88 atoms): 708 to 1,208 s each on 16 vCPUs (AMD EPYC, Intel Xeon).", "a search for a fragment's poses among spectators with the learned potential PET-MAD (88 atoms): 302 s on 16 vCPUs (AMD EPYC).", "rev-vdW-DF2 search for a saddle and its ends in our DFT code, with the learned potential PET-MAD choosing the steps, 4 runs (88 atoms): 640 to 1,641 s each on 16 vCPUs (AMD EPYC, Intel Xeon).", "r²SCAN+rVV10 single point on a slab in our DFT code, with a search for lower electronic states, 2 runs (84 to 88 atoms): 172 to 275 s each on 16 vCPUs (AMD EPYC).", "optB88-vdW single point on a slab in our DFT code, with a search for lower electronic states, 2 runs (84 to 88 atoms): 54 to 55 s each on 16 vCPUs (AMD EPYC).", "RPBE single point on a slab in our DFT code, with a search for lower electronic states, 2 runs (84 to 88 atoms): 38 to 215 s each on 16 vCPUs (AMD EPYC, Intel Xeon).", "rev-vdW-DF2 force constants of an adsorbate by finite differences in our DFT code (88 atoms): 345 s on 16 vCPUs (AMD EPYC)."]}